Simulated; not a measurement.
{"formula": "La6Fe2Zn", "space_group": "Immm", "property": "relaxed structure and formation energy", "method": {"name": "r²SCAN", "program": "dft", "known_error": "On magnetic metals in our tests, it missed measured formation enthalpies by 0.08 eV per atom and volumes by 2% on average. Its competing phases and elements may have used any of our builds. Put on one zero, their energies agreed within 0.13 meV per atom in nine of ten, but about one magnetic run in fifty ended in another state."}, "notes": ["A learned potential took the relaxation's first steps, and DFT finished it. No distortion of lower symmetry was looked for, except any that an order of spins or orbitals brings, so the crystal may be unstable against one.", "The hull is built from a list of measured and predicted phases of these elements, in the same method. Most of those were relaxed by a learned potential and then loosely by DFT, which in a few left the potential's cell as it was.", "In our tests the cohesive energies of 22 transition metals missed by 0.4 eV per atom on average, and a compound carries its elements' errors in proportion.", "The states at the Fermi level are averaged over about 0.1 eV.", "A label such as La1 counts that element's sites, in the structure's order.", "Our list of phases has no other structure of this formula, so none was compared.", "r²SCAN puts the magnetic metals Cr, Fe and Co too low in energy beside many of their compounds, so one that has been made can seem unstable, most of all where that element is among its competing phases. In our tests, the formation energies of CoSb, Co₂P, Zr₂Co, HfCo₂, FeGe, FeSi and Cr₃Si lay about 0.1 to 0.2 eV per atom above measured ones, but those of Pt's alloys with Cr or Fe (CrPt₃, FePt, FePt₃ and Fe₃Pt) lay about as far below.", "r²SCAN can give a metal moments that are too large, or that the real one lacks, and can choose the wrong order."], "values": {"formation_energy_eV_per_atom": 0.021, "energy_above_hull_meV_per_atom": 102, "cohesive_energy_eV_per_atom": 3.8, "band_gap_eV": 0.0, "states_at_fermi_level_per_eV_per_atom": 0.82, "unenhanced_sommerfeld_coefficient_mJ_per_K2_per_mol_of_atoms": 1.93, "density_g_per_cm3": 6.36, "volume_Å3_per_atom": 29.3, "magnetic_order": "ferrimagnetic", "kind_of_order_is_decided_in_this_method": true, "net_moment_μB_per_formula_unit": 0.16, "dimensions_of_bonding": 3, "is_polar": false, "nearest_neighbours_Å": {"Fe–Fe": 2.27, "La–Fe": 2.95, "La–Zn": 3.18}, "neighbours": {"La1": "2 Fe at 3.07 and 3.44 Å, 2 Zn at 3.18 and 3.41 Å and 9 La at 3.64 to 3.94 Å", "La2": "3 Fe (1 at 2.95 and 2 at 3.01 Å), 1 Zn at 3.61 Å and 10 La at 3.64 to 3.92 Å", "La3": "3 Fe (2 at 3.09 and 1 at 3.40 Å), 2 Zn at 3.31 and 3.89 Å and 9 La at 3.61 to 3.81 Å", "Fe1 and Fe2": "1 Fe at 2.27 to 2.45 Å and 8 La at 2.95 to 3.44 Å", "Zn1": "12 La (4 at 3.41, 4 at 3.61 and 4 at 3.89 Å) [icosahedron]", "Zn2": "8 La (4 at 3.18 and 4 at 3.31 Å)"}, "shortest_distances_of_other_pairs_Å": {"Fe–Zn": 3.76}, "lowest_mixture_of_other_formulas": [{"formula": "La", "share_of_atoms": 0.444}, {"formula": "La2Zn", "space_group": "I4/mmm", "share_of_atoms": 0.333, "formation_energy_eV_per_atom": -0.242, "structure_is_by_analogy": true}, {"formula": "Fe", "share_of_atoms": 0.222}], "energy_above_that_mixture_meV_per_atom": 102}, "structure": {"cell": {"a": 10.033, "b": 9.974, "c": 10.542}, "sites": [["La", "8l", 0, 0.3025, 0.2362], ["La", "8m", 0.1955, 0, 0.1829], ["La", "8n", 0.2769, 0.3191, 0], ["Fe", "4g", 0, 0.1229, 0], ["Fe", "4i", 0, 0, 0.3921], ["Zn", "2b", 0, 0.5, 0.5], ["Zn", "2d", 0.5, 0, 0.5]], "relaxed_in": "r²SCAN", "before_relaxation": {"source": "a calculated one from the Alexandria database", "space_group": "Immm", "cell": {"a": 9.826, "b": 10.012, "c": 10.425}, "sites": [["La", "8l", 0, 0.2955, 0.2254], ["La", "8m", 0.1972, 0, 0.1818], ["La", "8n", 0.2863, 0.3176, 0], ["Fe", "4g", 0, 0.1207, 0], ["Fe", "4i", 0, 0, 0.3926], ["Zn", "2b", 0, 0.5, 0.5], ["Zn", "2d", 0.5, 0, 0.5]]}}, "notes_on_the_results": {"notes": ["The formation energy is relative to double hcp La, ferromagnetic bcc Fe and hcp Zn."]}, "run_times": {"relaxation_and_ground_state": ["The learned potential PET-OMat, first guess at the structure, which DFT may not use (18 atoms): 10 s on 4 vCPUs (AMD EPYC).", "r²SCAN single point, 2 runs (18 atoms): 39 s (72 k-points, light settings) and 62 s (3×3×3 k-mesh, spin-polarised) on 4 vCPUs (Intel Xeon).", "r²SCAN single point, 24 runs (spin-polarised): from 11 s (18 atoms, 72 k-points, light settings) to 1.7 min (36 atoms, 32 k-points, light settings) on 16 vCPUs, summing to 18 min.", "r²SCAN relaxation, 2 runs (18 atoms, spin-polarised): 76 s (72 k-points, 6 steps) and 3.8 min (96 k-points, 8 steps) on 16 vCPUs.", "r²SCAN single point with band energies (18 atoms, 192 k-points, bands at 107 k-points, spin-polarised): 2.6 min on 16 vCPUs (Intel Xeon).", "Together these used 7.0 vCPU-hours."]}}